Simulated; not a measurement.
{"formula": "CoCrO3", "space_group": "R-3", "property": "band gap", "method": {"name": "HSE06, without phonons or spin–orbit coupling", "program": "dft", "known_error": "In our tests on 44 magnetic insulators of 3d metals, HSE06 missed the measured gap, mostly an edge of absorption, by 0.7 eV on average, and was usually too wide."}, "notes": ["If this gap lies between the filled and the empty d levels of Co, HSE06 may overstate it, since in pyrite it sets such levels over 1 eV farther apart than GW does (Zhang and Jiang, 2021, Front. Chem. 9, 747972).", "Excitations within a partly filled d shell can absorb light far below this gap.", "Coordinates of k are in the reciprocal axes of the conventional cell.", "The remaining notes are on the crystal's structure and ground state.", "r²SCAN+U can choose the wrong magnetic order, or give one to a crystal that really has none."], "values": {"band_gap_eV": 3.84, "gap_type": "direct", "valence_top_at": "Γ", "conduction_bottom_at": "Γ", "least_direct_gap_eV": 3.84, "sizes_of_the_largest_moments_within_atomic_spheres_μB": {"Cr": 2.4}}, "structure": {"cell": {"a": 4.857, "c": 13.378}, "sites": [["Co", "6c", 0, 0, 0.1559], ["Cr", "6c", 0, 0, 0.3501], ["O", "18f", 0.007, 0.3087, 0.7523]], "relaxed_in": "r²SCAN+U (U = 2.3 eV on Co and 1 eV on Cr)", "starting_structure": "a calculated one from the Open Quantum Materials Database"}, "ground_state": {"method": "r²SCAN+U", "program": "dft", "energy_above_hull_meV_per_atom": 61, "band_gap_eV": 2.37, "magnetic_order": "antiferromagnetic"}, "notes_on_the_results": {"notes": ["The conduction bands are as low at a point near k = (0.44, −0.36, 0.67), to within 0.01 eV."]}, "run_times": {"this_property": ["HSE06 single point with band energies (10 atoms, 98 k-points, bands at 6 k-points, spin-polarised): 56 s on 16 vCPUs (AMD EPYC)."]}}